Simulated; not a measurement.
{"formula": "RbNaF2", "space_group": "P4/nmm", "property": "orbital make-up of the electronic states", "method": {"name": "r²SCAN, with Löwdin's projections of the states", "program": "our DFT code", "known_error": "In our tests on 61 crystals, our DFT code and VASP agreed within 0.05 eV on a centre and 1 point on a share nine times in ten, but another choice of orbitals often changes a share by 10 to 60% of itself, and typically moves a centre by 0.1 eV, or by 0.3 for an early metal's d and 0.7 for a metal's p."}, "notes": ["Our DFT code projects the states on free atoms' orbitals, made orthogonal by Löwdin's method, and our own script averages over energy, so counts and shares are approximate.", "A shell's centre is the mean energy of the middle 80% of its filled states, over all its element's atoms, and its marks are the means around their 10% and 90% points. Its count includes its share of the bonds, so a formally empty shell has one too.", "What a shell has below the lowest energy that is counted, as in the 2s bands of N, O and F, is left out, so its count can be short.", "Energies are from the valence-band top, and states are counted down to −12 eV, or −17 for Rb 4p. A shell may have gaps between its marks, so its centre is a mean and needn't be a level. Weight in a distant band can pull a mark far out, and the centre too.", "The shares of the highest filled and the lowest empty state are means over any states that are degenerate with them. Those within 0.3 eV can differ, since a flatter band nearby can outweigh that state.", "These states are calculated without spin–orbit coupling, which would split Rb 4p.", "The remaining notes are on the crystal's structure and ground state.", "The gap of a halide in r²SCAN is typically 25 to 35% too narrow, by our tests."], "caution": "Some of these results are doubtful; see the notes after them.", "values": {"filled_shells": {"Rb 4p": {"electrons_per_atom": 6.0, "centre_eV": -7.54, "lower_mark_eV": -7.7, "upper_mark_eV": -7.4}, "F 2p": {"electrons_per_atom": 5.8, "centre_eV": -0.45, "lower_mark_eV": -1.1, "upper_mark_eV": -0.1}}, "shares_within_0.3_eV_of_the_valence_band_top_percent": {"F 2p": 98, "the rest": 2}, "shares_within_0.3_eV_of_the_conduction_band_bottom_percent": {"F 2p": 1, "the rest": 99}, "shares_of_the_highest_filled_state_percent": {"F 2p": 99, "the rest": 1}, "shares_of_the_lowest_empty_state_percent": {"the rest": 100}}, "structure": {"origin_choice": 2, "cell": {"a": 4.169, "c": 8.23}, "sites": [["Rb", "2c", 0.25, 0.25, 0.3216], ["Na", "2c", 0.25, 0.25, 0.9151], ["F", "2a", 0.75, 0.25, 0], ["F", "2c", 0.25, 0.25, 0.6505]], "relaxed_in": "r²SCAN", "starting_structure": "a calculated one from the Alexandria database"}, "ground_state": {"method": "r²SCAN", "program": "our DFT code", "energy_above_hull_meV_per_atom": 46, "magnetic_order": "none"}, "notes_on_the_results": {"notes": ["The highest energy at which Rb 4p holds most of the states is −7.35 eV, and the next band begins 5.80 eV above that.", "The rest of the states lies in shells that aren't named, such as most elements' outer s, or in no orbital, as between the atoms. At the conduction-band bottom it is so large that the named shells are a poor description. Most metals' empty p shells aren't projected on, so their neighbours' counts and shares take in part of that weight."]}, "run_times": {"this_property": ["Our DFT code, r²SCAN single point with density of states (8 atoms, 108 k-points, 1,183-point k-mesh for the density of states): 10 s on 16 vCPUs (Intel Xeon)."]}}